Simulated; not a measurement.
{"reaction": "Ge(OEt)4 → GeH(OEt)3 + MeCHO", "what": "β-Hydride elimination from OEt in tetraethoxygermane, in the gas", "ligands": {"OEt": "ethoxo"}, "about": "Each species is calculated as one uncharged molecule in vacuum, in its lowest form found, whatever its form in a real solid, liquid or vapour. Molecules are chosen to fill series, and some have never been made.", "series": ["β-Hydride elimination from OEt in M(OEt)4, in the gas", "β-Hydride elimination from X in GeX4, in the gas", "β-Hydride elimination from OEt in Ge(OEt)Z3, in the gas"], "method": {"program": "The DFT code, in Gaussian basis sets, with all electrons and scalar relativity (X2C).", "structures": "Shapes, conformers and spins were searched with the learned potential OrbMol-v2. The lowest few of each spin were then relaxed in PBE0-D3(BJ), which also gave the harmonic vibrations. That used x2c-TZVPPall on C and H, and the energies' basis on other atoms.", "energies": "Single points on those structures, each with a search for lower electronic states, in x2c-TZVPPall (quadruple zeta from K on) with added diffuse functions, and with no counterpoise correction. Open shells are unrestricted, and so is a singlet where that lowers it. Each species has the spin that is lowest in ωB97M-V, which is the main method. ωB97M(2) is a double hybrid.", "CCSD(T)": "On restricted Hartree–Fock orbitals, in x2c-TZVPPall, plus MP2's change on going to x2c-QZVPPall with added diffuse functions. Hf to Hg instead have cc-pwCVTZ-PP and cc-pwCVQZ-PP, with core potentials. The valence is correlated, with any shells just under it, and the rest is frozen. It isn't extrapolated to a complete basis.", "thermal_terms": "An ideal gas at 1 bar, of rigid rotors with PBE0-D3(BJ)'s unscaled harmonic vibrations. The entropy of modes under about 100 cm⁻¹ is damped by Grimme's formula. Only one conformer counts, so entropies and free energies of floppy molecules are rough. All the methods share these terms, and the spin–orbit shift.", "charges_and_bond_orders": "Intrinsic charges and spin populations come from the DFT code's own form of intrinsic atomic orbitals, and bond orders are Wiberg–Mayer indices in similar orbitals.", "spin_orbit_coupling": "Only degenerate radicals' first-order lowering is counted, from their PBE0 orbitals, or for a free atom from the DFT code's built-in PBE atom."}, "check_against_measurements": "This kind of step is unchecked, as the check had no such case. On 16 measured enthalpies of reductive elimination (of H2, CH4, SiH4 or a halogen, mostly from groups 13 and 14), ωB97M-V is off by a mean of 11 kJ/mol (3.7%), and passes the marks that were set beforehand.", "check_of_the_search": "Of 139 random reactions that were searched again, with 2.5 times the effort and other random starts, 0 of 263 species and 2 of 32 saddles came out over 4 kJ/mol lower. The largest fall in a barrier was 41 kJ/mol (13%). The reaction enthalpies moved by a mean of 0.1 kJ/mol (0.04%). That leaves out 1 whose repeat hadn't ended.", "products_less_reactants": {"enthalpy_at_298_K_kJ_per_mol": {"ωB97M-V": 108.1, "PBE0-D3(BJ)": 110.6, "r²SCAN-D4": 110.1, "ωB97M(2)": 109.3, "CCSD(T)": 111.5}, "agreement": "The 5 values agree on its sign. They span 3 kJ/mol, or 3% of ωB97M-V's.", "its_parts_kJ_per_mol": {"ωB97M-V electronic energy": 126.7, "spin–orbit shift": 0.0, "PBE0-D3(BJ) zero-point energy": -20.1, "heating to 298 K": 1.5}, "PBE0-D3(BJ)_entropy_at_298_K_J_per_mol_K": 193, "ωB97M-V_Gibbs_energy_at_1_bar_kJ_per_mol": {"298 K": 51, "500 K": 10, "700 K": -31}, "D3(BJ)_dispersion's_part_of_PBE0's_value_kJ_per_mol": 13.3}, "barrier": {"path": "One step, in the reactant's spin, in which a hydrogen moves from the ligand's β carbon to the centre, through a four-membered ring. No other mechanism was searched, and one may be faster.", "search": "It's the lowest found in 48 tries with the learned potential OrbMol-v2, refined in PBE0-D3(BJ). It was followed downhill to both sides in PBE0-D3(BJ) too.", "check_against_measurements": "This reaction counts as unchecked, as the check had too few cases like it. A check on 9 measured activation energies (of β-hydride elimination from alkyls of B, Al and Ga, and of the decay of SiH4, Si2H6 and GeH4) missed its marks, as only 5 gave a saddle in PBE0. With ωB97M-V added for such saddles, 9 of the same cases give one, and ωB97M-V is off by a mean of 10 kJ/mol (6.3%), and most on Si2H6, whose saddle lies under its products. Its changes between like molecules are 83% off, and too few are clear for a verdict.", "from_the_separate_reactants_to_the_saddle_without_tunnelling": {"enthalpy_at_298_K_kJ_per_mol": {"ωB97M-V": 254.7, "PBE0-D3(BJ)": 244.6, "r²SCAN-D4": 231.0, "ωB97M(2)": 257.8, "CCSD(T)": 261.6}, "agreement": "The 5 values agree on its sign. They span 31 kJ/mol, or 12% of ωB97M-V's.", "its_parts_kJ_per_mol": {"ωB97M-V electronic energy": 271.9, "spin–orbit shift": 0.0, "PBE0-D3(BJ) zero-point energy": -15.4, "heating to 298 K": -1.8}, "PBE0-D3(BJ)_entropy_at_298_K_J_per_mol_K": -8, "ωB97M-V_Gibbs_energy_at_1_bar_kJ_per_mol": {"298 K": 257, "500 K": 257, "700 K": 257}, "D3(BJ)_dispersion's_part_of_PBE0's_value_kJ_per_mol": -1.0}, "saddle_in_PBE0-D3(BJ)": {"imaginary_wavenumber_cm⁻¹": 609, "breaking": [{"bond": "C–H", "length_Å": 1.497, "order": 0.36}, {"bond": "Ge–O", "length_Å": 2.144, "order": 0.26}], "forming": [{"bond": "Ge–H", "length_Å": 1.67, "order": 0.43}], "moving_hydrogen's_intrinsic_charge_e": -0.08, "centre's_intrinsic_charge_e": 1.51, "atoms_Å": "Ge 0.000 0.000 0.000; C -2.434 -2.250 -0.520; C -0.971 -2.041 -0.766; O -0.138 -2.129 0.205; H -2.570 -3.326 -0.368; H -2.742 -1.736 0.389; H -3.042 -1.939 -1.370; H -0.637 -2.329 -1.779; H -1.006 -0.605 -1.188; C 0.596 1.591 -2.891; C 0.677 2.254 -1.532; O -0.194 1.679 -0.581; H 1.222 2.123 -3.611; H -0.431 1.592 -3.261; H 0.953 0.560 -2.843; H 1.709 2.226 -1.167; H 0.381 3.304 -1.614; C 2.499 -1.135 1.903; C 2.525 -1.179 0.394; O 1.731 -0.159 -0.194; H 1.494 -1.342 2.276; H 2.815 -0.156 2.268; H 3.175 -1.889 2.312; H 3.535 -0.996 0.019; H 2.196 -2.157 0.039; C -0.034 1.962 2.762; C -1.219 1.299 2.100; O -0.873 0.046 1.516; H 0.417 1.297 3.500; H -0.346 2.879 3.267; H 0.722 2.227 2.020; H -1.986 1.061 2.842; H -1.661 1.965 1.356"}}, "rates": {"method": "Transition-state theory for this one path, with no tunnelling or recrossing. It's capped where the step or its reverse would outrun the collisions of hard spheres 5 Å across. It's the forward rate alone, in the high-pressure limit, so a small molecule at a reactor's pressure can be far slower, and a surface far faster. The rates aren't checked against measurements, and an error of 10 kJ/mol changes one 8-fold at 300 °C. The methods share their entropies, whose error can be tenfold too, and isn't in the spread.", "200 °C": {"log10_of_the_rate_per_s": {"ωB97M-V": -15.4, "PBE0-D3(BJ)": -14.3, "r²SCAN-D4": -12.8, "ωB97M(2)": -15.8, "CCSD(T)": -16.2}, "spread_across_methods_in_powers_of_ten": 3.4, "in_ωB97M-V": {"set_by": "the saddle", "ΔH_kJ_per_mol": 254, "log10_of_the_prefactor_of_exp(−ΔH/RT)_per_s": 12.7}}, "300 °C": {"log10_of_the_rate_per_s": {"ωB97M-V": -10.4, "PBE0-D3(BJ)": -9.5, "r²SCAN-D4": -8.2, "ωB97M(2)": -10.7, "CCSD(T)": -11.0}, "spread_across_methods_in_powers_of_ten": 2.8, "in_ωB97M-V": {"set_by": "the saddle", "ΔH_kJ_per_mol": 254, "log10_of_the_prefactor_of_exp(−ΔH/RT)_per_s": 12.8}}, "400 °C": {"log10_of_the_rate_per_s": {"ωB97M-V": -6.8, "PBE0-D3(BJ)": -6.0, "r²SCAN-D4": -5.0, "ωB97M(2)": -7.1, "CCSD(T)": -7.3}, "spread_across_methods_in_powers_of_ten": 2.4, "in_ωB97M-V": {"set_by": "the saddle", "ΔH_kJ_per_mol": 254, "log10_of_the_prefactor_of_exp(−ΔH/RT)_per_s": 12.9}}}, "species": [{"species": "Ge(OEt)4", "name": "tetraethoxygermane", "formula": "C8H20GeO4", "spin": "singlet", "starts_relaxed": {"by the learned potential": 68, "by DFT, until clearly higher": 2}, "in_PBE0-D3(BJ)": {"bonds_to_the_centre": [{"ligand": "OEt", "count": 4, "distances_Å": {"Ge–O": 1.752}, "bond_order": 0.78, "relaxed_force_constant_N_per_m": 402, "ligand's_intrinsic_charge_e": -0.41}], "angles_degrees": {"O–Ge–O": [106, 117]}, "centre's_charge_e": {"intrinsic": 1.63, "Bader": 2.48}, "dipole_moment_D": 0.06, "highest_filled_level_eV": -7.91, "orbital_gap_eV": 7.76, "zero_point_energy_kJ_per_mol": 744.1, "entropy_at_298_K_J_per_mol_K": 571, "strongest_harmonic_infrared_bands_[cm⁻¹,km/mol]": [[666, 173], [1100, 391], [1130, 527], [3042, 233], [3123, 145]], "atoms_Å": "Ge 0.000 0.000 0.000; C -1.976 -2.227 -1.523; C -0.792 -2.561 -0.645; O 0.233 -1.580 -0.719; H -2.458 -1.302 -1.198; H -1.663 -2.101 -2.561; H -2.718 -3.028 -1.479; H -1.113 -2.692 0.393; H -0.330 -3.497 -0.969; C -0.188 0.978 -3.213; C -0.391 1.858 -2.001; O -0.959 1.151 -0.907; H 0.204 1.566 -4.046; H -1.131 0.524 -3.521; H 0.523 0.175 -3.001; H 0.556 2.318 -1.701; H -1.093 2.664 -2.229; C 2.676 -0.603 1.888; C 2.718 -0.104 0.463; O 1.597 0.705 0.136; H 1.815 -1.256 2.051; H 2.607 0.232 2.587; H 3.579 -1.174 2.116; H 3.595 0.530 0.307; H 2.788 -0.946 -0.233; C -0.611 1.785 2.774; C -1.557 0.796 2.132; O -0.873 -0.273 1.493; H 0.037 1.286 3.495; H -1.174 2.564 3.293; H 0.020 2.267 2.024; H -2.192 0.329 2.890; H -2.212 1.304 1.418"}}, {"species": "GeH(OEt)3", "name": "triethoxygermane", "formula": "C6H16GeO3", "spin": "singlet", "starts_relaxed": {"by the learned potential": 64, "by DFT, until clearly higher": 3}, "in_PBE0-D3(BJ)": {"bonds_to_the_centre": [{"ligand": "H", "count": 1, "distances_Å": {"Ge–H": 1.52}, "bond_order": 0.88, "relaxed_force_constant_N_per_m": 280, "ligand's_intrinsic_charge_e": -0.11}, {"ligand": "OEt", "count": 2, "distances_Å": {"Ge–O": 1.757}, "bond_order": 0.8, "relaxed_force_constant_N_per_m": 394, "ligand's_intrinsic_charge_e": -0.43}, {"ligand": "OEt", "count": 1, "distances_Å": {"Ge–O": 1.768}, "bond_order": 0.75, "relaxed_force_constant_N_per_m": 377, "ligand's_intrinsic_charge_e": -0.44}], "angles_degrees": {"H–Ge–O": [105, 113], "O–Ge–O": [105, 110, 112]}, "centre's_charge_e": {"intrinsic": 1.39, "Bader": 2.23}, "dipole_moment_D": 1.5, "highest_filled_level_eV": -7.9, "orbital_gap_eV": 7.74, "zero_point_energy_kJ_per_mol": 578.3, "entropy_at_298_K_J_per_mol_K": 502, "strongest_harmonic_infrared_bands_[cm⁻¹,km/mol]": [[678, 135], [1100, 123], [1109, 119], [1130, 236], [3037, 117]], "atoms_Å": "Ge 0.000 0.000 0.000; H 0.313 -0.102 -1.484; C 1.695 0.075 3.057; C 1.414 1.182 2.066; O 1.430 0.719 0.726; H 0.915 -0.688 3.025; H 2.652 -0.402 2.838; H 1.736 0.476 4.072; H 0.456 1.663 2.292; H 2.186 1.953 2.132; C 0.032 -3.827 1.342; C 0.560 -2.619 0.609; O -0.383 -1.567 0.723; H -0.121 -3.596 2.397; H 0.738 -4.657 1.268; H -0.923 -4.145 0.919; H 0.730 -2.865 -0.448; H 1.524 -2.314 1.032; C -2.366 0.566 2.527; C -2.537 0.508 1.027; O -1.398 1.001 0.337; H -3.286 0.250 3.026; H -1.563 -0.099 2.851; H -2.134 1.583 2.849; H -3.373 1.140 0.716; H -2.764 -0.517 0.717"}}, {"species": "MeCHO", "name": "acetaldehyde", "formula": "C2H4O", "smiles": "CC=O", "spin": "singlet"}], "run_times": ["search over shapes, conformers and spins, with the learned potential OrbMol-v2, 3 runs (7 to 33 atoms): 18 to 513 s each on 4 vCPUs (AMD EPYC).", "PBE0-D3(BJ) relaxations and vibrations, in the DFT code, 2 runs (26 to 33 atoms): 210 to 287 s each on 16 vCPUs (AMD EPYC).", "single points in four functionals, with PBE0's charges and bond orders, in the DFT code, 3 runs (26 to 33 atoms): 62 to 104 s each on 16 vCPUs (AMD EPYC).", "PBE0-D3(BJ) relaxations and vibrations, in the DFT code (7 atoms): 23 s on 4 vCPUs (AMD EPYC).", "single points in four functionals, with PBE0's charges and bond orders, in the DFT code (7 atoms): 18 s on 4 vCPUs (AMD EPYC).", "CCSD(T) in a triple-zeta basis, and MP2 in a quadruple-zeta one, in the DFT code (33 atoms): 69 s on one H200.", "CCSD(T) in a triple-zeta basis, and MP2 in a quadruple-zeta one, in the DFT code, 2 runs (26 to 33 atoms): 33 to 69 s each on one H100.", "CCSD(T) in a triple-zeta basis, and MP2 in a quadruple-zeta one, in the DFT code (7 atoms): 10 s on 4 vCPUs (AMD EPYC).", "search for the saddle point, with the learned potential OrbMol-v2 (33 atoms): 957 s on 4 vCPUs (AMD EPYC).", "PBE0-D3(BJ) saddle search and vibrations, in the DFT code (33 atoms): 508 s on 16 vCPUs (AMD EPYC)."]}